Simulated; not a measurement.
{"formula": "Ti3PdO", "space_group": "Pm-3m", "property": "magnetic moments under pressure", "method": {"name": "r²SCAN, from cells of slightly less and more volume with the shape and atoms relaxed, at 0 K", "program": "dft", "known_error": "In our tests of r²SCAN on three strongly magnetic metals, the net moment's fall with pressure was within 12% of the measured one in two of them, but three times too small in YFe₂, and in 29 crystals whose d ln m/d ln V was 1 or more, another meta-GGA found no magnetic order in half, and typically differed by a factor of two in the rest."}, "caution": "Some of these results are doubtful; see the notes after them.", "values": {"log_moment_slope_with_log_volume": 3.99, "hydrostatic_bulk_modulus_GPa": 182}, "structure": {"cell": {"a": 4.082}, "sites": [["Ti", "3c", 0, 0.5, 0.5], ["Pd", "1a", 0, 0, 0], ["O", "1b", 0.5, 0.5, 0.5]], "relaxed_in": "r²SCAN", "starting_structure": "a calculated one from the Alexandria database"}, "ground_state": {"method": "r²SCAN", "program": "dft", "energy_above_hull_meV_per_atom": 37, "magnetic_order": "ferromagnetic"}, "notes_on_the_results": {"notes": ["With 2% less and more volume (steps of 0.02 in ln V), and the shape and atoms relaxed, in the same magnetic order, the pressure changes by +3.80 and −3.48 GPa, which is a bulk modulus of 182 GPa.", "The integral of the spin density's size, which is 0.24 μB per atom, changes by −8.66% when squeezed and by +7.29% when stretched, so d ln m/d ln V is 3.99. The net moment changes by −0.091 and +0.074 μB per formula unit.", "Its elastic constants didn't settle whether the structure is mechanically stable, and these results are for it with its symmetry kept.", "The remaining notes are on the crystal's structure and ground state.", "Another structure of this formula, one from the Materials Project in space group I4/mcm, lies 17 meV per atom below the crystal.", "DFT often gives a metal weak moments that the real one lacks, so this one's may not be real."]}, "run_times": {"this_property": ["r²SCAN relaxation in a fixed cell, 2 runs (5 atoms, 1,372 k-points, spin-polarised, 1 step): 7 to 9 s each on 16 vCPUs (Intel Xeon).", "r²SCAN relaxation in a fixed cell (5 atoms, 1,372 k-points, spin-polarised, 1 step): 22 s on 4 vCPUs (Intel Xeon).", "Together these used 5.7 vCPU-minutes."]}}